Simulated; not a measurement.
{"series": "In adatoms at steps of Au", "what_changes": "the step", "about": "These values are gathered from the members' own records, and the series may have further members that aren't given here. A pair of members is compared in the methods that have both. The methods disagree on it if two put it in opposite orders, each by more than any stated margin, and it's otherwise too close to tell if one is within that margin. Signs are counted likewise. A percentage is null where the mean size is within the margin. Agreement between methods doesn't show that they're right.", "quantities": [{"quantity": "barrier for hopping along the step's foot, in eV", "methods_and_checks": ["Plane-wave PAW in the DFT code. Sites and paths were searched on a learned potential that was corrected to each member's first method, and were converged in every semilocal one, while any hybrid's values are single points. The steps lie only four to six rows apart, and wider terraces weren't tried. That, the slab's thinness and its k-mesh can each move a small value by a large part of itself. A barrier for hopping is the highest saddle on the lowest route that was found from the adatom's lowest site to a copy of it, less that site's energy. Against 5 measured barriers along steps, r²SCAN+rVV10's median error is 35% (0.27 eV), and against 10 measured Ehrlich–Schwoebel barriers it is 0.15 eV (120% of their mean size), with 0.68 eV the worst. PBEsol's are 39% and 136%, and RPBE's 30% and 98%. Always guessing the median measured value would err by 18% and 0.05 eV (44%), so both miss our marks. It was noticed afterwards that one measured descent probably counts from a trap at the step's brink. Counted so, r²SCAN+rVV10's median error falls to 0.10 eV (85%), which still misses. Real steps have kinks, at which descent can be easier."], "members": [{"member": "a B step (with a triangular microfacet) of Au(111)", "r²SCAN+rVV10": 0.183, "PBEsol": 0.228, "RPBE": 0.081}, {"member": "a close-packed step of Au(100)", "r²SCAN+rVV10": 0.304, "PBEsol": 0.321, "RPBE": 0.21}, {"member": "an A step (with a square microfacet) of Au(111)", "r²SCAN+rVV10": 0.275, "PBEsol": 0.307, "RPBE": 0.188}], "agreement": {"margin": 0.02, "all methods": {"on_each_member's_sign": {"agree": 3, "disagree": 0}, "on_each_pair's_order": {"agree": 2, "disagree": 0, "too_close_to_tell": 1}}, "PBEsol against r²SCAN+rVV10": {"on_each_member's_sign": {"agree": 3, "disagree": 0}, "on_each_pair's_order": {"agree": 2, "disagree": 0, "too_close_to_tell": 1}, "mean_difference": 0.0313, "mean_absolute_difference_as_percent_of_the_mean_size": 12.3, "mean_absolute_difference_in_changes_between_members_as_percent_of_their_mean_size": 23.1}, "RPBE against r²SCAN+rVV10": {"on_each_member's_sign": {"agree": 3, "disagree": 0}, "on_each_pair's_order": {"agree": 3, "disagree": 0}, "mean_difference": -0.0943, "mean_absolute_difference_as_percent_of_the_mean_size": 37.1, "mean_absolute_difference_in_changes_between_members_as_percent_of_their_mean_size": 12.4}}}, {"quantity": "Ehrlich–Schwoebel barrier, by a hop, in eV", "methods_and_checks": ["Plane-wave PAW in the DFT code. Sites and paths were searched on a learned potential that was corrected to each member's first method, and were converged in every semilocal one, while any hybrid's values are single points. The steps lie only four to six rows apart, and wider terraces weren't tried. That, the slab's thinness and its k-mesh can each move a small value by a large part of itself. An Ehrlich–Schwoebel barrier is the descent's saddle less that of the terrace's hop. Against 5 measured barriers along steps, r²SCAN+rVV10's median error is 35% (0.27 eV), and against 10 measured Ehrlich–Schwoebel barriers it is 0.15 eV (120% of their mean size), with 0.68 eV the worst. PBEsol's are 39% and 136%, and RPBE's 30% and 98%. Always guessing the median measured value would err by 18% and 0.05 eV (44%), so both miss our marks. It was noticed afterwards that one measured descent probably counts from a trap at the step's brink. Counted so, r²SCAN+rVV10's median error falls to 0.10 eV (85%), which still misses. Real steps have kinks, at which descent can be easier."], "members": [{"member": "a B step (with a triangular microfacet) of Au(111)", "r²SCAN+rVV10": 0.128, "PBEsol": 0.103, "RPBE": 0.085}, {"member": "a close-packed step of Au(100)", "r²SCAN+rVV10": 0.142, "PBEsol": 0.109, "RPBE": 0.074}, {"member": "an A step (with a square microfacet) of Au(111)", "r²SCAN+rVV10": 0.038, "PBEsol": 0.025, "RPBE": -0.006}], "agreement": {"margin": 0.02, "all methods": {"on_each_member's_sign": {"agree": 2, "disagree": 0, "too_close_to_tell": 1}, "on_each_pair's_order": {"agree": 2, "disagree": 0, "too_close_to_tell": 1}}, "PBEsol against r²SCAN+rVV10": {"on_each_member's_sign": {"agree": 3, "disagree": 0}, "on_each_pair's_order": {"agree": 2, "disagree": 0, "too_close_to_tell": 1}, "mean_difference": -0.0237, "mean_absolute_difference_as_percent_of_the_mean_size": 23.1, "mean_absolute_difference_in_changes_between_members_as_percent_of_their_mean_size": 19.2}, "RPBE against r²SCAN+rVV10": {"on_each_member's_sign": {"agree": 2, "disagree": 0, "too_close_to_tell": 1}, "on_each_pair's_order": {"agree": 2, "disagree": 0, "too_close_to_tell": 1}, "mean_difference": -0.0517, "mean_absolute_difference_as_percent_of_the_mean_size": 50.3, "mean_absolute_difference_in_changes_between_members_as_percent_of_their_mean_size": 24.0}}}, {"quantity": "Ehrlich–Schwoebel barrier, by exchange, in eV", "methods_and_checks": ["Plane-wave PAW in the DFT code. Sites and paths were searched on a learned potential that was corrected to each member's first method, and were converged in every semilocal one, while any hybrid's values are single points. The steps lie only four to six rows apart, and wider terraces weren't tried. That, the slab's thinness and its k-mesh can each move a small value by a large part of itself. An Ehrlich–Schwoebel barrier is the descent's saddle less that of the terrace's hop. Against 5 measured barriers along steps, r²SCAN+rVV10's median error is 35% (0.27 eV), and against 10 measured Ehrlich–Schwoebel barriers it is 0.15 eV (120% of their mean size), with 0.68 eV the worst. PBEsol's are 39% and 136%, and RPBE's 30% and 98%. Always guessing the median measured value would err by 18% and 0.05 eV (44%), so both miss our marks. It was noticed afterwards that one measured descent probably counts from a trap at the step's brink. Counted so, r²SCAN+rVV10's median error falls to 0.10 eV (85%), which still misses. Real steps have kinks, at which descent can be easier."], "members": [{"member": "a B step (with a triangular microfacet) of Au(111)", "r²SCAN+rVV10": 0.118, "PBEsol": 0.123, "RPBE": 0.176}, {"member": "a close-packed step of Au(100)", "r²SCAN+rVV10": 0.061, "PBEsol": 0.09, "RPBE": 0.093}, {"member": "an A step (with a square microfacet) of Au(111)", "r²SCAN+rVV10": 0.018, "PBEsol": 0.046, "RPBE": 0.036}], "agreement": {"margin": 0.02, "all methods": {"on_each_member's_sign": {"agree": 2, "disagree": 0, "too_close_to_tell": 1}, "on_each_pair's_order": {"agree": 3, "disagree": 0}}, "PBEsol against r²SCAN+rVV10": {"on_each_member's_sign": {"agree": 2, "disagree": 0, "too_close_to_tell": 1}, "on_each_pair's_order": {"agree": 3, "disagree": 0}, "mean_difference": 0.0207, "mean_absolute_difference_as_percent_of_the_mean_size": 31.5, "mean_absolute_difference_in_changes_between_members_as_percent_of_their_mean_size": 24.0}, "RPBE against r²SCAN+rVV10": {"on_each_member's_sign": {"agree": 2, "disagree": 0, "too_close_to_tell": 1}, "on_each_pair's_order": {"agree": 3, "disagree": 0}, "mean_difference": 0.036, "mean_absolute_difference_as_percent_of_the_mean_size": 54.8, "mean_absolute_difference_in_changes_between_members_as_percent_of_their_mean_size": 40.0}}}, {"quantity": "energy at the step's foot, from the terrace, in eV", "methods_and_checks": ["Plane-wave PAW in the DFT code. Sites and paths were searched on a learned potential that was corrected to each member's first method, and were converged in every semilocal one, while any hybrid's values are single points. The steps lie only four to six rows apart, and wider terraces weren't tried. That, the slab's thinness and its k-mesh can each move a small value by a large part of itself. It is negative where the step's foot binds the adatom more strongly than the terrace does. It wasn't checked against measurements."], "members": [{"member": "a B step (with a triangular microfacet) of Au(111)", "r²SCAN+rVV10": -0.469, "PBEsol": -0.51, "RPBE": -0.204}, {"member": "a close-packed step of Au(100)", "r²SCAN+rVV10": -0.123, "PBEsol": -0.12, "RPBE": -0.034}, {"member": "an A step (with a square microfacet) of Au(111)", "r²SCAN+rVV10": -0.561, "PBEsol": -0.565, "RPBE": -0.338}], "agreement": {"margin": 0.02, "all methods": {"on_each_member's_sign": {"agree": 3, "disagree": 0}, "on_each_pair's_order": {"agree": 3, "disagree": 0}}, "PBEsol against r²SCAN+rVV10": {"on_each_member's_sign": {"agree": 3, "disagree": 0}, "on_each_pair's_order": {"agree": 3, "disagree": 0}, "mean_difference": -0.014, "mean_absolute_difference_as_percent_of_the_mean_size": 4.2, "mean_absolute_difference_in_changes_between_members_as_percent_of_their_mean_size": 10.0}, "RPBE against r²SCAN+rVV10": {"on_each_member's_sign": {"agree": 3, "disagree": 0}, "on_each_pair's_order": {"agree": 3, "disagree": 0}, "mean_difference": 0.192, "mean_absolute_difference_as_percent_of_the_mean_size": 50.0, "mean_absolute_difference_in_changes_between_members_as_percent_of_their_mean_size": 40.2}}}, {"quantity": "adsorption energy at the step's foot, in eV", "methods_and_checks": ["Plane-wave PAW in the DFT code. Sites and paths were searched on a learned potential that was corrected to each member's first method, and were converged in every semilocal one, while any hybrid's values are single points. The steps lie only four to six rows apart, and wider terraces weren't tried. That, the slab's thinness and its k-mesh can each move a small value by a large part of itself. An adsorption energy is from the clean slab and the free atom, and is negative where the atom binds. Against 26 measured adsorption energies of metal atoms, nearly all on metals, r²SCAN+rVV10's median error is 26% (0.53 eV; always guessing the measured median gives 15%), and it binds too strongly in 21. That misses our mark of 10%."], "members": [{"member": "a B step (with a triangular microfacet) of Au(111)", "r²SCAN+rVV10": -3.635, "PBEsol": -3.674, "RPBE": -2.607}, {"member": "a close-packed step of Au(100)", "r²SCAN+rVV10": -3.635, "PBEsol": -3.648, "RPBE": -2.644}, {"member": "an A step (with a square microfacet) of Au(111)", "r²SCAN+rVV10": -3.611, "PBEsol": -3.613, "RPBE": -2.635}], "agreement": {"margin": 0.02, "all methods": {"on_each_member's_sign": {"agree": 3, "disagree": 0}, "on_each_pair's_order": {"agree": 0, "disagree": 2, "too_close_to_tell": 1}}, "PBEsol against r²SCAN+rVV10": {"on_each_member's_sign": {"agree": 3, "disagree": 0}, "on_each_pair's_order": {"agree": 2, "disagree": 0, "too_close_to_tell": 1}, "mean_difference": -0.018, "mean_absolute_difference_as_percent_of_the_mean_size": 0.5, "mean_absolute_difference_in_changes_between_members_as_percent_of_their_mean_size": null}, "RPBE against r²SCAN+rVV10": {"on_each_member's_sign": {"agree": 3, "disagree": 0}, "on_each_pair's_order": {"agree": 0, "disagree": 1, "too_close_to_tell": 2}, "mean_difference": 0.998, "mean_absolute_difference_as_percent_of_the_mean_size": 27.5, "mean_absolute_difference_in_changes_between_members_as_percent_of_their_mean_size": null}}}]}